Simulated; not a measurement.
{"formula": "Mg2Ge", "space_group": "Fm-3m", "property": "relaxed structure and ground state", "method": {"name": "BEEF-vdW", "program": "VASP 6.6.1", "in_general": "The crystal is relaxed with density functional theory in VASP, a plane-wave PAW code, using BEEF-vdW, a nonlocal van der Waals functional that was trained on molecules, solids and surfaces, with spin. DFT starts from a learned potential's guess (PET-MAD or PET-OMat) where that lies near the starting structure, and from the starting structure too where the guess goes far. A few collinear magnetic orders are tried wherever a moment survives, and the relaxation keeps the starting symmetry unless such an order lowers it. All this is at 0 K, for perfectly ordered crystals, without zero-point energy, spin–orbit coupling or a Hubbard U. VASP gives the energies, forces and stresses, and our own optimiser moves the atoms and the cell, with the stress corrected for the finite cutoff."}, "values": {"volume_Å3_per_atom": 22.23, "density_g_per_cm3": 3.02, "formation_energy_eV_per_atom": -0.244, "band_gap_eV": 0.31, "least_direct_gap_eV": 1.0, "magnetic_order": "none"}, "structure": {"cell": {"a": 6.438}, "sites": [["Mg", "8c", 0.25, 0.25, 0.25], ["Ge", "4a", 0, 0, 0]], "relaxed_in": "BEEF-vdW", "starting_structure": "a measured one from the Crystallography Open Database", "before_relaxation": {"space_group": "Fm-3m", "cell": {"a": 6.378}, "sites": [["Mg", "8c", 0.25, 0.25, 0.25], ["Ge", "4a", 0, 0, 0]]}}, "measured": ["Measured at an unlisted temperature: a = 6.378 Å (Wyckoff, Crystal Structures, volume 1, 1963; COD 9009014). That cell is probably in the old kX units, and so may be 0.2% too short. The relaxed volume is 2.9% larger."], "notes_on_the_results": {"notes": ["Relaxed Mg₂Ge: space group Fm-3m, 3 atoms in the primitive cell, 22.23 Å³ per atom, 3.02 g/cm³", "Neighbours: Mg has 4 Ge at 2.79 Å and 6 Mg at 3.22 Å. Ge has 8 Mg at 2.79 Å [cube].", "Formation energy: −0.244 eV per atom, from hcp Mg (space group P6_3/mmc) and Ge (space group Fd-3m).", "Magnetism: no moments survive from a start with parallel spins.", "Band gap (BEEF-vdW): 0.31 eV, indirect, from Γ to X. The least direct gap is 1.00 eV, at Γ."]}, "run_times": {"this_calculation": ["The learned potential PET-MAD, first guess at the structure, which DFT may not use (3 atoms): 15 s on 4 vCPUs (AMD EPYC).", "VASP, BEEF-vdW single point, 2 runs (3 atoms): 12 s (4×4×4 k-mesh, spin-polarised, light settings) and 13 s (7×7×7 k-mesh) on 16 vCPUs (AMD EPYC).", "The learned potential PET-OMat, finite-difference Hessian to precondition DFT's relaxation (3 atoms): 11 s on 4 vCPUs (AMD EPYC).", "VASP, BEEF-vdW relaxation (3 atoms, 5×5×5 k-mesh, 3 steps): 37 s on 16 vCPUs (AMD EPYC).", "VASP, BEEF-vdW single point with band energies (3 atoms, 7×7×7 k-mesh, bands at 118 k-points): 39 s on 16 vCPUs (AMD EPYC).", "Together these used 29 vCPU-minutes."]}}